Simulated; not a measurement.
{"formula": "PON", "space_group": "P1", "property": "Bader charges", "method": {"name": "r²SCAN, with Bader's analysis of the density", "program": "our DFT code", "known_error": "In our tests on over 100 crystals, our DFT code's and VASP's mean charges of an element differed by 0.01 e in the median, and by about 0.3 e at most, in perchlorates, where our DFT code's match a calculation with all the electrons."}, "notes": ["Sites are numbered by element in the order of the structure's list, and are given only where an element's atoms differ by 0.05 e or more.", "A Bader charge is not an oxidation state: in a salt it's usually smaller, and in an alloy it also counts how the atoms share the space.", "Our own script averages the atoms' charges, and gives any maximum of the density on a bond between two like atoms of a non-metal or metalloid to those atoms.", "The remaining notes are on the crystal's structure and ground state.", "The gap in r²SCAN is typically 20 to 30% too narrow, by our tests."], "structure": {"cell": {"a": 4.495, "b": 7.016, "c": 9.491, "alpha": 90.87, "beta": 90.08, "gamma": 90.71}, "sites": [["P", "1a", 0, 0, 0], ["P", "1a", 0.0004, 0.2319, 0.2518], ["P", "1a", 0.0097, 0.2292, 0.7524], ["P", "1a", 0.0294, 0.9936, 0.4983], ["P", "1a", 0.4968, 0.737, 0.5064], ["P", "1a", 0.5001, 0.7232, 0.9985], ["P", "1a", 0.5014, 0.5092, 0.2514], ["P", "1a", 0.5085, 0.5038, 0.7441], ["O", "1a", 0.2502, 0.3684, 0.1871], ["O", "1a", 0.2499, 0.863, 0.0583], ["O", "1a", 0.2562, 0.3567, 0.6831], ["O", "1a", 0.7488, 0.8628, 0.9348], ["O", "1a", 0.751, 0.3584, 0.8071], ["O", "1a", 0.7498, 0.3699, 0.3104], ["O", "1a", 0.7579, 0.8719, 0.4406], ["O", "1a", 0.8681, 0.1217, 0.6227], ["N", "1a", 0.1397, 0.11, 0.872], ["N", "1a", 0.1406, 0.1293, 0.38], ["N", "1a", 0.2649, 0.8761, 0.5781], ["N", "1a", 0.3602, 0.6068, 0.8724], ["N", "1a", 0.3623, 0.6219, 0.3759], ["N", "1a", 0.6435, 0.6173, 0.1238], ["N", "1a", 0.6573, 0.607, 0.6198], ["N", "1a", 0.8628, 0.1131, 0.1256]], "relaxed_in": "r²SCAN", "starting_structure": "a calculated one from the Alexandria database"}, "values": {"mean_charges_e": {"P": 3.79, "O": -1.6, "N": -2.19}, "charges_of_unlike_sites_e": {"P1": 3.81, "P2": 3.8, "P3": 3.85, "P4": 3.78, "P5": 3.76, "P6": 3.79, "P7": 3.79, "P8": 3.76}, "mean_basin_volumes_Å3": {"P": 3.1, "O": 15.1, "N": 19.2}}, "ground_state": {"method": "r²SCAN", "program": "our DFT code", "energy_above_hull_meV_per_atom": 17, "magnetic_order": "none"}, "notes_on_the_results": {"notes": ["The remaining notes are on the crystal's structure and ground state.", "The crystal lies 17 meV per atom above another structure of this formula, one from the Materials Project in space group I2_12_12_1."]}, "run_times": {"this_property": ["Our DFT code, r²SCAN single point with Bader charges (24 atoms, 140 k-points): 32 s on 16 vCPUs (AMD EPYC)."]}}